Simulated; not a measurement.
{"formula": "EuAgMo2O8", "space_group": "I-4", "property": "electric field gradients and quadrupole couplings", "method": {"name": "r²SCAN", "program": "dft", "known_error": "In our tests on 74 crystals, none a known magnet or with a U, 83 quadrupole couplings lay typically 10% from the measured ones, but small ones can be far off, and in four salts with nearly degenerate d orbitals Fe's Mössbauer splittings were mostly 1.6 to 3 times too large."}, "notes": ["The gradients are for atoms at rest. Vzz is the tensor's principal value of largest size. A coupling is the size of eQVzz/h, for the isotope's tabulated quadrupole moment Q (Stone, IAEA, INDC(NDS)-0833, 2021). A site's number counts its element's sites in the structure's order.", "Spin–orbit coupling is left out, which can move the gradients at and beside Eu. In our tests it moved some heavy elements' by next to nothing, and Bi's in Bi₂Se₃ by over half.", "The gradients are those of the magnetic state, whose order, uneven filling of the orbitals or slight distortion can give a site a gradient or an asymmetry that the structure's symmetry forbids. Where it makes a site's atoms differ, the largest is given. An NQR line leaves out the hyperfine field of that order, which would split it.", "The remaining notes are on the crystal's structure and ground state.", "r²SCAN puts Eu's filled 4f levels too high, which narrows the gap of a compound of divalent Eu or closes it, and its volume can be 5% too small. It also binds trivalent Eu too weakly, by about 0.6 eV for each Eu atom beyond its usual error, in our test against measurement.", "Beside the open 4f shell of trivalent Ce, Eu or Yb, the gap in r²SCAN usually opens at the 4f levels, and was 4 to 8 times too narrow in our tests on five oxides.", "r²SCAN can choose the wrong magnetic order, or give one to a crystal that really has none."], "caution": "Some of these results are doubtful; see the notes after them.", "values": {"sites": {"Ag": {"Vzz_1e21_V_per_m2": -3.29, "asymmetry": 0.0}, "Eu": {"Vzz_1e21_V_per_m2": null}, "Mo1": {"Vzz_1e21_V_per_m2": 2.0, "asymmetry": 0.0, "isotope": "95Mo", "quadrupole_coupling_size_MHz": 1.06, "highest_NQR_line_MHz": 0.319}, "Mo2": {"Vzz_1e21_V_per_m2": 9.06, "asymmetry": 0.0, "isotope": "95Mo", "quadrupole_coupling_size_MHz": 4.82, "highest_NQR_line_MHz": 1.45}, "O1": {"Vzz_1e21_V_per_m2": 2.6, "asymmetry": 0.97, "isotope": "17O", "quadrupole_coupling_size_MHz": 1.61, "highest_NQR_line_MHz": 0.428}, "O2": {"Vzz_1e21_V_per_m2": 2.75, "asymmetry": 0.67, "Vzz_axis": "towards a neighbouring Mo", "isotope": "17O", "quadrupole_coupling_size_MHz": 1.7, "highest_NQR_line_MHz": 0.476}}}, "structure": {"cell": {"a": 5.272, "c": 11.392}, "sites": [["Ag", "2a", 0, 0, 0], ["Eu", "2c", 0, 0.5, 0.25], ["Mo", "2b", 0, 0, 0.5], ["Mo", "2d", 0, 0.5, 0.75], ["O", "8g", 0.1449, 0.238, 0.4118], ["O", "8g", 0.1573, 0.7394, 0.8326]], "relaxed_in": "r²SCAN", "starting_structure": "a guess, made by putting other elements into another crystal's structure, and relaxing or resizing it with learned potentials"}, "ground_state": {"method": "r²SCAN", "program": "dft", "energy_above_hull_meV_per_atom": 0, "magnetic_order": "ferromagnetic"}, "notes_on_the_results": {"notes": ["In 10²¹ V/m², Vzz comes out as −7.3 (asymmetry 0.00) at Eu. That isn't given as a value, since the f shell isn't half full, and this calculation can't be relied on for which of its orbitals are filled.", "By Löwdin's projections, O1's p orbital along the axis of Vzz holds 1.54 electrons, and the two across it 1.65 each on average; O2's p orbital along the axis of Vzz holds 1.54 electrons, and the two across it 1.65 each on average. These counts move charge from anions to cations, so they compare only between sites with like neighbours, and to about 0.03 electron. In our tests an imbalance of under 0.2 electron followed the gradient poorly.", "Where the asymmetry is near 1, Vzz's sign and axis say little.", "The remaining notes are on the crystal's structure and ground state.", "Its Eu has a moment of about 6 μB, which marks it as trivalent, or nearly so. The real trivalent ion has no moment in its ground state, since its orbital moment, which is left out here, cancels its spin. r²SCAN also puts its one empty majority-spin 4f level at or just above the Fermi level, which closes any real gap or makes it far too narrow."]}, "run_times": {"this_property": ["r²SCAN single point with electric field gradients (12 atoms, 8×8×8 k-mesh, spin-polarised): 62 s on 16 vCPUs (Intel Xeon).", "r²SCAN single point (12 atoms, 8×8×8 k-mesh, spin-polarised): 84 s on 16 vCPUs (Intel Xeon).", "Together these used 39 vCPU-minutes."]}}